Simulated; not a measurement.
{"formula": "NaBa3SbO6", "space_group": "R-3c", "property": "spin–orbit splittings at the band edges", "method": {"name": "r²SCAN with spin–orbit coupling", "program": "dft", "known_error": "In our tests on 11 semiconductors with no atom heavier than tellurium, r²SCAN's split-off energies were typically 5% under the measured ones (in Carrier and Wei, arXiv:cond-mat/0403409), while its gaps are usually too narrow, and its spin splittings have had only one test against measurement (Sakano et al., arXiv:1205.3005)."}, "notes": ["The bands, and so the gap, were made self-consistent with spin–orbit coupling, with no atom moved.", "The crystal has an inversion, which with time reversal keeps every level twofold, so no band's spins are split.", "Coordinates of k are in the reciprocal axes of the conventional cell.", "The remaining notes are on the crystal's structure and ground state.", "The gap in r²SCAN is typically 20 to 30% too narrow, by our tests."], "values": {"r²SCAN_gap_without_the_coupling_eV": 3.71, "r²SCAN_gap_with_the_coupling_eV": 3.71, "valence_top_at": "zone-boundary point k = (0.5, 0.5, 0)", "conduction_bottom_at": "Γ", "valence_spin_splitting_meV": 0, "valence_spin_splitting_coefficient_α_eV_Å": 0, "conduction_spin_splitting_meV": 0, "conduction_spin_splitting_coefficient_α_eV_Å": 0}, "structure": {"cell": {"a": 10.283, "c": 11.958}, "sites": [["Na", "6a", 0, 0, 0.25], ["Ba", "18e", 0.3502, 0, 0.25], ["Sb", "6b", 0, 0, 0], ["O", "36f", 0.0176, 0.1677, 0.4012]], "relaxed_in": "r²SCAN", "starting_structure": "a calculated one from the Materials Project"}, "ground_state": {"method": "r²SCAN", "program": "dft", "energy_above_hull_meV_per_atom": 0, "magnetic_order": "none"}, "notes_on_the_results": {"notes": ["Without the coupling, neither edge is a threefold level that lies clear of the other bands, so no split-off energy is given."]}, "run_times": {"this_property": ["r²SCAN+SOC single point with band energies (22 atoms, 32 k-points, with a search for the band edges over many further k-points): 17 s on 16 vCPUs (AMD EPYC)."]}}